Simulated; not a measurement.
{"formula": "MgHfAu6", "space_group": "C2/m", "property": "plasma frequency and Fermi velocity", "method": {"name": "r²SCAN", "program": "The DFT code and BoltzTraP2 26.3.1", "known_error": "In our tests on 28 metals, its plasma frequencies missed the measured ones by 13% in the median and were mostly too high, most of all in the magnets Fe and FeSn, at 1.7 and 2.6 times the measured."}, "notes": ["BoltzTraP2 interpolated the bands from 1130 irreducible k-points. The sums over the Fermi surface are at 300 K, without spin–orbit coupling. The plasma frequency is Drude's, unscreened. All electrons are taken to have one mean free path λ, which isn't calculated. Correlations that make electrons heavier are left out."], "structure": {"cell": {"a": 9.188, "b": 4.159, "c": 8.293, "beta": 116.9}, "sites": [["Mg", "2a", 0, 0, 0], ["Hf", "2c", 0, 0, 0.5], ["Au", "4i", 0.2493, 0, 0.8742], ["Au", "4i", 0.2505, 0, 0.3762], ["Au", "4i", 0.4983, 0, 0.2492]], "relaxed_in": "r²SCAN", "starting_structure": "a calculated one from the Alexandria database"}, "values": {"plasma_frequency_eV": 4.51, "rms_fermi_velocity_1e5_m_per_s": 6.57, "resistivity_times_mean_free_path_1e-16_ohm_m2": 17.3, "lowest_plasma_frequency_eV": 3.73, "highest_plasma_frequency_eV": 5.18, "resistivity_times_mean_free_path_along_best_axis_1e-16_ohm_m2": 13.6, "resistivity_times_mean_free_path_along_worst_axis_1e-16_ohm_m2": 23.3}, "ground_state": {"method": "r²SCAN", "program": "dft", "energy_above_hull_meV_per_atom": 26, "magnetic_order": "none"}, "notes_on_the_results": {"notes": ["The plasma frequency is 5.18 eV along b, 4.50 at 14° from a and 3.73 at 14° from the normal to the ab plane, with a root mean square of 4.51. On their own k-mesh, these sums have 0.32 states per eV and atom at the Fermi level.", "The resistivity times λ is 13.6 × 10⁻¹⁶ Ω m² along b, 17.5 at 14° from a and 23.3 at 14° from the normal to the ab plane, with a harmonic mean of 17.3."]}, "run_times": {"this_property": ["r²SCAN single point with band energies, 5 runs (8 atoms, 375 k-points): from 13 s (bands at 148 k-points) to 28 s (bands at 320 k-points) on 16 vCPUs (AMD EPYC), summing to 98 s.", "BoltzTraP2, band interpolation and Boltzmann transport, 3 runs (8 atoms, 5 bands): from 7 s (148 irreducible k-points) to 9 s (1,130 irreducible k-points) on 4 vCPUs (AMD EPYC), summing to 24 s.", "Together these used 28 vCPU-minutes."]}}